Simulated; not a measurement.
{"formula": "CaAuF6", "space_group": "P-1", "property": "effective masses", "method": {"name": "r²SCAN without spin–orbit coupling or phonons, as the bare bands' conductivity masses, averaged over each edge's carriers at 300 K", "program": "The DFT code and BoltzTraP2 26.3.1"}, "notes": ["A carrier's mass is the harmonic mean over directions.", "The distance to the next band is the least at one k-point, among the states within 0.1 eV of the edge.", "Spin–orbit coupling on its heavy atoms can change the masses markedly.", "The moments are held in their order, which a real crystal may have lost at 300 K. Another order, even of nearly the same energy, can halve or double a heavy mass.", "Values are capped at 50 mₑ. A heavier mass is only rough, and the interpolation's noise can make it far too light.", "The remaining notes are on the crystal's structure and ground state.", "r²SCAN can choose the wrong magnetic order, or give one to a crystal that really has none."], "caution": "Some of these results are doubtful; see the notes after them.", "values": {"electron_mass_mₑ": 10, "electron_masses_by_direction_mₑ": {"along [01−1]": 3.5, "at 2° from the normal to the bc plane": "over 50", "at 5° from [011]": "over 50"}, "electron_density_of_states_mass_mₑ": 20, "effective_density_of_conduction_states_at_300_K_per_cm3": 2.2e+21, "distance_to_the_next_conduction_band_of_its_spin_eV": 0.39, "hole_mass_mₑ": 2.7, "hole_masses_by_direction_mₑ": {"along [01−1]": 0.89, "at 5° from the normal to the bc plane": "over 50", "at 6° from [011]": "over 50"}, "hole_density_of_states_mass_mₑ": 17, "effective_density_of_valence_states_at_300_K_per_cm3": 1.7e+21, "distance_to_the_next_valence_band_of_its_spin_eV": 1.0}, "structure": {"cell": {"a": 4.227, "b": 5.304, "c": 5.658, "alpha": 74.63, "beta": 67.7, "gamma": 78.63}, "sites": [["Ca", "1a", 0, 0, 0], ["Au", "1h", 0.5, 0.5, 0.5], ["F", "2i", 0.1829, 0.2537, 0.5595], ["F", "2i", 0.1651, 0.6805, 0.7621], ["F", "2i", 0.4662, 0.7904, 0.1515]], "relaxed_in": "r²SCAN", "starting_structure": "a calculated one from the Alexandria database"}, "ground_state": {"method": "r²SCAN", "program": "dft", "energy_above_hull_meV_per_atom": 67, "magnetic_order": "antiferromagnetic"}, "notes_on_the_results": {"notes": ["Electrons: 3.48 mₑ along [01−1], 130 at 2° from the normal to the bc plane and 170 at 5° from [011], with a harmonic mean of 9.97. Their density-of-states mass, with all bands and valleys, is 19.5 mₑ. At the edge's own wavevector, the next band of its spin lies 0.54 eV higher. Among the states within 0.1 eV of the edge, that vertical distance falls to about 0.39 eV.", "Holes: 0.89 mₑ along [01−1], 170 at 5° from the normal to the bc plane and 390 at 6° from [011], with a harmonic mean of 2.65. Their density-of-states mass, with all bands and valleys, is 16.8 mₑ. At the edge's own wavevector, the next band of its spin lies 1.33 eV lower. Among the states within 0.1 eV of the edge, that vertical distance falls to about 1.00 eV.", "The gap of these bands, 1.18 eV, is well under HSE06's, 2.52, so their edges may be other states than the real ones, or have other shapes.", "The magnetic cell is twice as large as the crystal's primitive cell. That folds the bands, so the next band can be the same one, brought from another wavevector.", "The remaining notes are on the crystal's structure and ground state.", "Without a U, the gap in r²SCAN of a compound with moments on an open d shell can be several times too narrow."], "on_the_method": {"known_error": "We have no test on magnets or on bands as narrow as its electrons', whose masses depend strongly on the functional, and whose real carriers often hop as small polarons."}}, "run_times": {"this_property": ["r²SCAN single point with band energies, 6 runs (16 atoms, 180 k-points, spin-polarised): from 22 s (bands at 276 k-points) to 64 s (bands at 320 k-points) on 16 vCPUs (AMD EPYC), summing to 3.5 min.", "BoltzTraP2, band interpolation and Boltzmann transport (16 atoms, 6 bands, 677 irreducible k-points): 7 s on 4 vCPUs (AMD EPYC).", "Together these used 56 vCPU-minutes."]}}